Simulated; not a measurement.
{"formula": "Na2TlGdI6", "space_group": "C2", "property": "magnetic ground state among collinear orders", "method": {"name": "r²SCAN+rVV10", "program": "dft", "known_error": "On compounds whose moments are Gd's in our tests, it told rightly whether a magnet has a net moment or is an antiferromagnet in 74 of 88, and gave a net moment to 14 of the 68 antiferromagnets. Its competing phases and elements may have used any of our builds. Put on one zero, their energies agreed within 0.13 meV per atom in nine of ten, but about one magnetic run in fifty ended in another state."}, "notes": ["The moments are spins alone, and a site's is that within a sphere whose radius is about 0.4 of its atom's shortest bond.", "The values with spin–orbit coupling rest on a further run, with no atom moved and the spins started along c. All the others leave it out.", "Without spin–orbit coupling, the gap in r²SCAN+rVV10 of a halide of Tl or Pb is typically about 10% too narrow.", "With spin–orbit coupling a gap in r²SCAN+rVV10 is usually too narrow, so it needn't be nearer the real one than the gap without."], "caution": "Some of these results are doubtful; see the notes after them.", "values": {"magnetic_order": "ferromagnetic", "kind_of_order_is_decided_in_this_method": false, "net_moment_μB_per_formula_unit": 7.0, "magnetisation_T": 0.2, "site_moments_μB": {"Gd": 7.01}, "with_spin_orbit": {"sizes_of_spin_moments_μB": {"Gd": 6.98}, "net_spin_moment_μB_per_formula_unit": 6.98}, "without_it_on_the_same_k_points": {"sizes_of_spin_moments_μB": {"Gd": 7.01}, "net_spin_moment_μB_per_formula_unit": 7.0}}, "structure": {"cell": {"a": 7.771, "b": 13.581, "c": 8.348, "beta": 109.13}, "sites": [["Na", "2a", 0, 0, 0], ["Na", "2a", 0, 0.3379, 0], ["Tl", "2b", 0, 0.8397, 0.5], ["Gd", "2a", 0, 0.6711, 0], ["I", "4c", 0.2447, 0.829, 0.2256], ["I", "4c", 0.2373, 0.5122, 0.2253], ["I", "4c", 0.2444, 0.6672, 0.776]], "relaxed_in": "r²SCAN+rVV10", "starting_structure": "a calculated one, made by putting other elements into a structure from the Materials Project or the Crystallography Open Database and relaxing it with the learned potential PET-OMat"}, "ground_state": {"method": "r²SCAN+rVV10", "program": "dft", "energy_above_hull_meV_per_atom": 19}, "notes_on_the_results": {"notes": ["The magnetic order is undecided, since the lowest states are too close to rank with confidence. One of them has opposed spins and no net moment, and the values are for another. The spins lie 7.8 Å or more apart and hardly couple, so they would be paramagnetic at all but the lowest temperatures.", "This is the lowest state found from six collinear starts. With the full k-points, and relaxed only where that promised a gain, the best other state, in which the share of Gd–Gd pairs that are opposed is none at 7.77 Å, none at 7.82 Å and all at 8.35 Å, lies within 0.1 meV per Gd of it."]}}